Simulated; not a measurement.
{"formula": "AgScTe2", "space_group": "R3m", "property": "second-order optical susceptibility", "method": {"name": "r²SCAN perturbation theory to third order, for the electrons at low frequency with the ions held, on the structure from r²SCAN+rVV10", "program": "The DFT code, with our own scripts for the figures over directions", "known_error": "In our tests on CdTe, ZnGeP₂, GaAs and ZnO, whose gaps in r²SCAN are under 1.5 eV, the largest entries were 1.2, 1.2, 1.35 and 3.2 times those measured with infrared light (ZnO's by Zu et al., arXiv:2304.14532), and a smaller entry was far rougher."}, "notes": ["The response has local fields but no excitons, and keeps r²SCAN's own gap, which is about 0.5 eV on its k-mesh, though a mesh can miss the band edges.", "d is half of χ⁽²⁾, in Voigt's notation with x along a and z along c. Symmetry, and Kleinman's at low frequency, gives the entries that aren't listed, and all change sign in the inverted crystal.", "A powder's d is Kurtz and Perry's root mean square over orientations, which ignores phase matching. The largest d is a size, without its sign.", "If spin–orbit coupling, which this response leaves out, makes the real gap narrower than r²SCAN's is without it, the electrons' response is probably larger, and if it closes or inverts the gap these values don't hold.", "The remaining notes are on the crystal's structure and ground state.", "r²SCAN+rVV10 puts Cu's and Ag's filled d levels too high, so such a compound's gap is typically 0.6 to 1.1 eV too narrow, and can close.", "With spin–orbit coupling a gap in r²SCAN+rVV10 is usually too narrow, so it needn't be nearer the real one than the gap without."], "caution": "The crystal's structure or ground state is in some doubt; see the notes after the results.", "structure": {"cell": {"a": 4.229, "c": 22.278}, "sites": [["Ag", "3a", 0, 0, 0], ["Sc", "3a", 0, 0, 0.1425], ["Te", "3a", 0, 0, 0.3983], ["Te", "3a", 0, 0, 0.879]], "relaxed_in": "r²SCAN+rVV10", "starting_structure": "a calculated one from the Open Quantum Materials Database"}, "values": {"powder_d_pm_per_V": 27.8, "largest_d_with_pump_and_harmonic_polarised_alike_pm_per_V": 37.9, "light_polarised_for_that_d": "along c", "d_pm_per_V": {"d33": -37.9, "d31": -16.6, "d22": 13.8}, "refractive_indices_for_light_polarised": {"across c": 3.331, "along c": 3.152}, "miller_ratio_pm_per_V": 0.03}, "ground_state": {"method": "r²SCAN+rVV10", "program": "dft", "energy_above_hull_meV_per_atom": 21, "magnetic_order": "none"}, "notes_on_the_results": {"notes": ["Miller's ratio is the powder's d over the cube of the mean linear susceptibility. The run bounds its own numerical error at 0.04 pm/V in an entry of d.", "The remaining notes are on the crystal's structure and ground state.", "Another structure of this formula, one built by analogy with a form of AgScSe₂, in space group P-3m1, lies 17 meV per atom below the crystal."]}, "run_times": {"this_property": ["r²SCAN DFPT Raman tensors and χ⁽²⁾ with their ground state (4 atoms, 6×6×6 k-mesh, 12×12×12 k-mesh for the density and further k-points of its own for the field's response): 2.6 min on 16 vCPUs (AMD EPYC)."]}}